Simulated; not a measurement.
{"title": "AsH₃(g) + Cl* → AsH₂* + HCl(g), at a surface In atom on InSb(110)", "sort": "exchange with a surface group", "process": "epitaxy on InSb from the vapour, or its doping, pretreatment or contamination", "equation": "AsH₃(g) + Cl* → AsH₂* + HCl(g)", "surface": "InSb(110): unreconstructed, and the face of cleavage rather than the usual one of growth. It is clean but for the reacting site. The site is two bonded surface atoms (In and Sb), of which the first bears Cl and the second H. The step takes place at the first of those two atoms. In the equation, * marks a group on the surface.", "molecules": ["arsine"], "series": [{"series": "exchange with a surface group, as the crystal changes (reaction: AsH₃(g) + Cl* → AsH₂* + HCl(g); face: (110); cover of the other sites: none; other atom's group: H)", "what_changes": "the crystal", "here": "InSb, at a surface In atom"}, {"series": "exchange with a surface group, as the reaction changes (crystal: InSb; face: (110); cover of the other sites: none; other atom's group: H; at a surface In atom)", "what_changes": "the reaction", "here": "AsH₃(g) + Cl* → AsH₂* + HCl(g)"}], "method": {"slab": "The slab has 5 atomic layers, and was built at the bulk's r²SCAN+rVV10 lattice constants. Its lowest layer is held, as is the underside's ending of H. The top's reconstruction and cover were chosen, and weren't tested against others. For this record DFT relaxed all but the 24 held atoms of the slab's 74 (In₃₀Sb₃₀H₁₃Cl), in a periodic cell of 13.83 by 13.04 Å at 90° (1.80 nm²) that is 27.5 Å high.", "dft": "Plane-wave PAW DFT in our DFT code, with a cutoff of 510 eV (around which the plane waves fade out), a 2×2 mesh of k-points shifted from Γ by 0.5 and 0.5 of a step, Gaussian smearing of 0.02 eV and a dipole correction. Each gas is one molecule in a box, at the same cutoff. Structures were converged on r²SCAN+rVV10's own forces, to 0.03 eV/Å unless a doubt says otherwise, by our optimiser, in which a learned potential only chooses the next point. Each energy is then a single point with a search for lower electronic states, magnetic ones included. The values in HSE06-D3(BJ), rev-vdW-DF2, RPBE and ωB97M-V are such single points on r²SCAN+rVV10's structures, and not those methods' own minima or saddles. RPBE has no dispersion term, so can put a state that dispersion binds, as it does a large adsorbed molecule, far too high.", "search": "Paths were searched with the potential PET-MAD (PET-MAD-S 1.6, learned from r²SCAN without spin), with D3(BJ) added. From 3 choices of reacting atoms it relaxed 80 poses with the bonds half made, tried to climb from 4 of them to saddles, and drove the bonds from 10 other starts, and found 11 paths, repeats included. A first search, which drew the gas to the group's own site, gave a higher path. This one drew it to the bare atoms beside that site. 2 of the lowest paths were then tried in DFT. The record gives one that runs downhill from the gas if there is one, and otherwise the lowest, preferring those without side reactions. A lower path, or another reaction altogether, may exist. Any barrier between the gas and the path's start wasn't searched for in DFT.", "zero_point_terms": "They are harmonic, from the vibrations of 13 atoms at and around the reacting bonds, with all the others held. Each is for r²SCAN+rVV10's own states, and needn't suit a method whose value is between others.", "warnings": "The optimiser's points go through the program's interface for dynamics, which can warn of a trajectory's energy whenever the search jumps to an unrelated structure. A real change of electronic state at a given structure shows against its single point, and is then listed as a doubt."}, "known_errors": ["This sort of step hasn't been checked against measurements. Where 17 of our saddles' energies from the gas were set against experiments, mostly for small molecules on silicon and metals, r²SCAN+rVV10 was off by 0.38 eV on average (70% of their mean size), and too low in 16. On the same structures the error was 0.30 eV (55%) in rev-vdW-DF2, 0.28 eV (51%) in RPBE.", "In 94 random steps of this kind, a second search with two to four times the tries found a path more than 0.1 eV lower, or one with no barrier, in 6, where barriers averaged 1.0 eV. Six slower ones hadn't ended, and neither search can find a mechanism that wasn't among its routes.", "On our structures, mostly of non-metals, VASP's single points repeated 133 of r²SCAN+rVV10's barriers to 0.008 eV on average (1% of their mean size), and 159 reaction energies to 0.012 eV (1%). A finer k-mesh moved such values by under 0.01 eV on average (under 1%), and by 0.17 eV at most.", "Energies are electronic ones, extrapolated to no smearing, with no zero-point, thermal or entropy terms and no spin–orbit coupling. They hold for this slab and coverage, and the slab's size wasn't varied for this case."], "reacting_bonds": {"site_and_mechanism": "the molecule's H atom bonds to the surface group's Cl atom, and the rest of the molecule stays on the surface", "bonds_to_form": ["H76–Cl74"], "bonds_to_break": ["As75–H76"], "pairs_that_the_search_drew_together": ["As75–In7"], "bonds_free_to_break_or_stay": ["In8–Cl74"]}, "outcome": "No saddle was found. The atoms were dragged into the product's bonding, and fell out of it when they were let go. So as far as it was followed, the step needs only the rise to the products apart. The rest of the way to the gas wasn't calculated.", "values": [{"quantity": "rise with no saddle", "definition": "The energy of the products apart less that of the path's start. r²SCAN+rVV10 found no saddle on the way. The other methods didn't test for one.", "eV": {"r²SCAN+rVV10": 1.24, "HSE06-D3(BJ)": 1.27, "rev-vdW-DF2": 1.04, "RPBE": 0.67, "ωB97M-V": 1.28}, "agreement": "The slab's 4 methods with dispersion span 0.24 eV, or 19% of r²SCAN+rVV10's value.", "zero_point_term_to_add_eV": {"r²SCAN+rVV10": -0.07}}, {"quantity": "adsorption energy", "definition": "The energy of the path's start less that of the reactants apart. It's negative where the gas binds, before it reacts. Only places near the reacting sites were searched.", "eV": {"r²SCAN+rVV10": -0.71, "HSE06-D3(BJ)": -0.89, "rev-vdW-DF2": -0.55, "RPBE": -0.11, "ωB97M-V": -0.77}, "agreement": "The slab's 4 methods with dispersion agree on the sign, and span 0.34 eV, or 48% of r²SCAN+rVV10's value. RPBE, without dispersion, has the same sign as r²SCAN+rVV10.", "zero_point_term_to_add_eV": {"r²SCAN+rVV10": 0.05}}, {"quantity": "reaction energy", "definition": "The energy of the products apart less that of the reactants apart. It's negative where the step releases energy. The surface after was relaxed from this path's end, and may not be in its lowest form.", "eV": {"r²SCAN+rVV10": 0.54, "HSE06-D3(BJ)": 0.38, "rev-vdW-DF2": 0.5, "RPBE": 0.56, "ωB97M-V": 0.52}, "agreement": "The slab's 4 methods with dispersion agree on the sign, and span 0.16 eV, or 30% of r²SCAN+rVV10's value. RPBE, without dispersion, has the same sign as r²SCAN+rVV10.", "zero_point_term_to_add_eV": {"r²SCAN+rVV10": -0.02}}], "notes": ["A separate search over sites and conformers found no product of this equation alone that lies more than 0.05 eV below this path's."], "states": {"about": "All of these are r²SCAN+rVV10's, unless a key names another method. An atom's number is its place in the cell, and a bonded neighbour is any atom within about 1.3 times the sum of the covalent radii, which at a saddle can be a mere contact. Energies count from the surface before the step, with any arriving gas far away. Stiff vibrations are the harmonic ones above 1300 cm⁻¹, of the atoms around the reacting bonds alone. A slab's gap and edges are those of the whole thin slab at its k-points, surface states and underside included, so they aren't the material's own. Those points omit Γ, so they can overstate even the slab's gap, and serve only to compare states. Where a molecule has no bound empty level, its LUMO is a state of its box. The dipole is the whole cell's, and is positive where its positive end is on top.", "in_order": [{"state": "the surface before the step", "is": "a minimum", "lengths_Å": {"In8–Cl74": 2.4}, "stiff_vibrations_per_cm": [1938], "bonded_neighbours_Å": {"In7": "Sb6 2.76, Sb19 2.77, Sb4 2.83", "In8": "Cl74 2.40, Sb5 2.80, Sb20 2.81, Sb4 2.93", "Cl74": "In8 2.40"}, "bader_charges_e": {"In7": 0.49, "In8": 0.81, "Cl74": -0.66}, "gap_eV": {"r²SCAN+rVV10": 1.5, "HSE06-D3(BJ)": 1.82}, "band_edges_from_the_vacuum_eV": {"r²SCAN+rVV10": {"highest_filled": -5.3, "lowest_empty": -3.79}, "HSE06-D3(BJ)": {"highest_filled": -5.43, "lowest_empty": -3.61}}, "dipole_e_Å": -0.01}, {"state": "the arriving gas", "is": "a molecule of AsH₃", "lengths_Å": {"As75–H76": 1.52}, "stiff_vibrations_per_cm": [2189, 2204, 2204], "bonded_neighbours_Å": {"As75": "H78 1.52, H77 1.52, H76 1.52", "H76": "As75 1.52"}, "bader_charges_e": {"As75": 0.75, "H76": -0.25}, "homo_lumo_gap_eV": {"r²SCAN+rVV10": 6.79, "HSE06-D3(BJ)": 6.85}}, {"state": "the path's start", "is": "a minimum", "energy_eV": -0.71, "lengths_Å": {"H76–Cl74": 2.75, "As75–H76": 1.5, "As75–In7": 2.84, "In8–Cl74": 2.42}, "stiff_vibrations_per_cm": [1929, 2218, 2247, 2252], "bonded_neighbours_Å": {"In7": "Sb6 2.79, Sb19 2.79, Sb4 2.85, As75 2.84", "In8": "Cl74 2.42, Sb5 2.81, Sb20 2.81, Sb4 2.90", "Cl74": "In8 2.42", "As75": "H76 1.50, H78 1.50, H77 1.50, In7 2.84", "H76": "As75 1.50"}, "bader_charges_e": {"In7": 0.55, "In8": 0.79, "Cl74": -0.67, "As75": 0.68, "H76": -0.15, "sum over the atoms from the gas": 0.12}, "gap_eV": {"r²SCAN+rVV10": 1.53, "HSE06-D3(BJ)": 1.85}, "dipole_e_Å": 0.32}, {"state": "the path's end", "is": "no minimum, but the point to which the atoms were dragged", "energy_eV": 0.41, "lengths_Å": {"H76–Cl74": 1.28, "As75–H76": 3.33, "As75–In7": 2.65, "In8–Cl74": 5.45}}, {"state": "the surface after the step", "is": "a minimum", "lengths_Å": {"As75–In7": 2.64}, "stiff_vibrations_per_cm": [1930, 2136, 2156], "bonded_neighbours_Å": {"In7": "As75 2.64, Sb6 2.83, Sb19 2.84, Sb4 2.95", "In8": "Sb5 2.76, Sb20 2.78, Sb4 2.83", "As75": "H78 1.52, H77 1.52, In7 2.64"}, "bader_charges_e": {"In7": 0.58, "In8": 0.49, "As75": 0.25}, "gap_eV": {"r²SCAN+rVV10": 1.49, "HSE06-D3(BJ)": 1.8}, "band_edges_from_the_vacuum_eV": {"r²SCAN+rVV10": {"highest_filled": -5.12, "lowest_empty": -3.63}, "HSE06-D3(BJ)": {"highest_filled": -5.25, "lowest_empty": -3.45}}, "dipole_e_Å": 0.17}, {"state": "the leaving gas", "is": "a molecule of HCl", "lengths_Å": {"H76–Cl74": 1.28}, "stiff_vibrations_per_cm": [2973], "bonded_neighbours_Å": {"Cl74": "H76 1.28", "H76": "Cl74 1.28"}, "bader_charges_e": {"Cl74": -0.29, "H76": 0.29}, "homo_lumo_gap_eV": {"r²SCAN+rVV10": 7.77, "HSE06-D3(BJ)": 8.29}}]}, "structures": {"about": "Positions in Å of the reacting groups and the atoms that hold them, with the vacuum along +z. The slab is periodic in its plane, so two bonded atoms may be printed a cell apart. The minima and saddles are r²SCAN+rVV10's.", "the path's start": "Sb4 2.36 4.91 16.41; Sb5 6.95 4.52 16.99; Sb6 -2.33 4.52 16.97; In7 -0.19 6.18 16.30; In8 4.87 6.36 16.55; Sb19 0.00 8.09 14.27; Sb20 4.63 8.04 14.31; Cl74 4.50 7.83 18.44; As75 0.37 7.75 18.60; H76 1.79 8.19 18.80; H77 0.15 7.08 19.92; H78 -0.34 9.04 18.90", "the surface after the step": "Sb4 2.23 4.94 16.42; Sb5 6.97 4.50 16.95; Sb6 -2.29 4.54 16.98; In7 -0.26 6.48 16.75; In8 4.82 6.01 16.07; Sb19 -0.03 8.00 14.37; Sb20 4.61 8.12 14.27; As75 0.35 7.89 18.90; H77 -0.73 7.17 19.70; H78 -0.63 8.99 18.51"}, "run_times": ["relaxations with the learned potential PET-MAD and D3(BJ) (74 atoms): 26 s on 8 vCPUs (AMD EPYC).", "search for the step's paths with the learned potential PET-MAD and D3(BJ), 2 runs (78 atoms): 513 to 548 s each on 16 vCPUs (Intel Xeon).", "r²SCAN+rVV10 relaxation in our DFT code, with the learned potential PET-MAD choosing the steps, 17 runs (74 to 78 atoms): 78 to 286 s each on 16 vCPUs (AMD EPYC, Intel Xeon).", "r²SCAN+rVV10 single point in our DFT code, with a search for lower electronic states, 23 runs (74 to 78 atoms): 140 to 470 s each on 16 vCPUs (AMD EPYC, Intel Xeon, Intel Xeon 6975P-C, Intel Xeon Platinum 8488C).", "r²SCAN+rVV10 relaxation of a molecule in our DFT code, with the learned potential PET-MAD choosing the steps, 3 runs (2 to 4 atoms): 14 to 17 s each on 8 vCPUs (AMD EPYC, Intel Xeon).", "r²SCAN+rVV10 single point of a molecule in our DFT code, with a search for lower electronic states, 3 runs (2 to 4 atoms): 14 to 31 s each on 8 vCPUs (AMD EPYC, Intel Xeon).", "r²SCAN+rVV10 search for saddles and their ends in our DFT code, with the learned potential PET-MAD choosing the steps, 2 runs (78 atoms): 2,728 to 17,236 s each on 16 vCPUs (Intel Xeon).", "rev-vdW-DF2 single point of a molecule in our DFT code, with a search for lower electronic states, 3 runs (2 to 4 atoms): 11 to 14 s each on 8 vCPUs (AMD EPYC, AMD EPYC 9755).", "RPBE single point of a molecule in our DFT code, with a search for lower electronic states, 3 runs (2 to 4 atoms): 7 to 14 s each on 8 vCPUs (AMD EPYC, Intel Xeon).", "HSE06-D3(BJ) single point of a molecule in our DFT code, with a search for lower electronic states, 3 runs (2 to 4 atoms): 12 to 27 s each on 8 vCPUs (AMD EPYC, Intel Xeon).", "ωB97M-V single point of a molecule in our DFT code, with a search for lower electronic states, 3 runs (2 to 4 atoms): 32 to 64 s each on 8 vCPUs (AMD EPYC, Intel Xeon).", "rev-vdW-DF2 single point in our DFT code, with a search for lower electronic states, 2 runs (74 atoms): 102 to 299 s each on 16 vCPUs (AMD EPYC, Intel Xeon).", "RPBE single point in our DFT code, with a search for lower electronic states, 2 runs (74 atoms): 166 to 200 s each on 16 vCPUs (Intel Xeon).", "HSE06-D3(BJ) single point in our DFT code, with a search for lower electronic states, 2 runs (74 atoms): 27 to 31 s each on one H100.", "ωB97M-V single point in our DFT code, with a search for lower electronic states, 2 runs (74 atoms): 98 to 100 s each on one H100.", "rev-vdW-DF2 single points on 4 structures in our DFT code, with a search for lower electronic states (78 atoms): 498 s on 16 vCPUs (AMD EPYC).", "RPBE single points on 4 structures in our DFT code, with a search for lower electronic states (78 atoms): 563 s on 16 vCPUs (Intel Xeon).", "HSE06-D3(BJ) single points on 4 structures in our DFT code, with a search for lower electronic states (78 atoms): 110 s on one H100.", "ωB97M-V single points on 4 structures in our DFT code, with a search for lower electronic states (78 atoms): 411 s on one H100.", "r²SCAN+rVV10 force constants by finite differences in our DFT code, 8 runs (74 to 78 atoms): 632 to 6,283 s each on 16 vCPUs (AMD EPYC, Intel Xeon, Intel Xeon Platinum 8259CL).", "r²SCAN+rVV10 force constants by finite differences in our DFT code, 3 runs (2 to 4 atoms): 27 to 51 s each on 8 vCPUs (AMD EPYC, Intel Xeon).", "rev-vdW-DF2 single points on 2 structures in our DFT code, with a search for lower electronic states (78 atoms): 226 s on 16 vCPUs (AMD EPYC).", "RPBE single points on 2 structures in our DFT code, with a search for lower electronic states (78 atoms): 106 s on 16 vCPUs (AMD EPYC).", "HSE06-D3(BJ) single points on 2 structures in our DFT code, with a search for lower electronic states (78 atoms): 71 s on one H100.", "ωB97M-V single points on 2 structures in our DFT code, with a search for lower electronic states (78 atoms): 183 s on one H100.", "search for the lowest product with the learned potential PET-MAD and D3(BJ) (78 atoms): 132 s on 16 vCPUs (Intel Xeon)."]}